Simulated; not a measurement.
{"formula": "ScAl7N8", "space_group": "Cm", "property": "a dopant's or impurity's charge states, levels and formation energy", "of": {"defect": "As on Sc's site"}, "series": ["Guests on Sc's site in ScAl7N8 (Cm)", "As on Sc's site in different crystals"], "results": {"r²SCAN": {"method": {"name": "r²SCAN supercell at one k-point, searched from several starting structures in PBEsol, corrected for its size, and set against HSE06's band edges, with the energies of the states that are stable or nearly so from a larger supercell of 128 atoms", "program": "VASP 6.6.1 for the supercells and the alignment of the band edges, and our DFT code for the host's permittivities, gap in HSE06 and competing phases, with our own scripts for the search, the relaxations and the size correction", "known_error": "As it's run here, against 16 measured levels of s and p elements on a site (12 in Si or Ge), this method was 0.09 eV off on average, or 7% of the gap (34% at worst), where guessing mid-gap is 31% off. That passed our mark. It gave no value for 2 more. The tests of the method as it's run here weren't blind: the calculation, and our rules for which values count, were refined after results on those cases had been seen, though nothing was fitted to them. Formation energies were checked only for 8 interstitial 3d metals in Si, and were 0.43 eV (16%) from measured ones on average, and mostly too low.", "formation_energies": "They are VASP's, all raised by 0.07 eV, which is our DFT code's difference from it on single points at a charge of +2, each with its own elements. That is because VASP's PAW files here are lighter."}, "values": {"host_band_gap_in_HSE06_eV": 5.35, "stable_charges": [2, 0, -2], "further_charges_may_be_stable": true, "transition_levels": [{"charges": "+2/0", "above_valence_band_eV": 3.52, "below_conduction_band_eV": 1.82}, {"charges": "0/-2", "above_valence_band_eV": 4.82, "below_conduction_band_eV": 0.53}], "formation_energy_with_fermi_level_at_valence_band_top_eV": {"+2": -4.02, "+1": -0.21, "0": 3.03, "-1": 7.86, "-2": 12.66, "-3": 18.34, "-4": 23.96}, "formation_energy_with_fermi_level_in_mid_gap_eV": 1.33, "growth_for_these_energies": {"favours_the_defect": "most", "chemical_potentials_from_elements_at_0_K_eV": {"As": 0.0, "Sc": -3.33}, "in_equilibrium_with": ["the phases into which the crystal would decompose, in its place", "elemental As", "N₂ gas at 1000 K and 1 bar", "solid ScN from the Materials Project"]}, "capture_of_a_carrier": {"charge_before": 0, "captures": "hole", "zero_phonon_line_eV": 3.24, "relaxation_energy_eV": 1.22, "mean_phonon_energy_meV": 57, "huang_rhys_factor": 21.4, "classical_barrier_to_nonradiative_capture_eV": 0.84, "emission_peak_if_radiative_eV": 2.02, "emission_width_at_300_K_eV": 0.69}}, "bader_charges": {"method": "Bader's partition of r²SCAN's density in our DFT code, on VASP's structures and spins, in units of e. They are usually much smaller than formal charges.", "by_the_cell's_charge": {"+2": {"guest": 2.26, "atom_that_it_replaces": 1.87, "nearest_neighbours": [{"element": "N", "count": 4, "mean_charge": -2.06, "in_the_perfect_crystal": -2.34}]}, "0": {"guest": 1.31, "atom_that_it_replaces": 1.87, "nearest_neighbours": [{"element": "N", "count": 3, "mean_charge": -2.14, "in_the_perfect_crystal": -2.34}]}, "−2": {"guest": 0.17, "atom_that_it_replaces": 1.87, "nearest_neighbours": [{"element": "N", "count": 2, "mean_charge": -2.19, "in_the_perfect_crystal": -2.34}]}}}, "second_code": {"method": "Our DFT code repeated the stable states in r²SCAN as single points on VASP's structures and spins, with its own PAW files and its own energies of the elements. It then searched each for a lower electronic state, with the spin free and the atoms held. The structures, the band edges, any change in a larger supercell and any hydrogen-like estimate are taken from the first calculation, so those aren't checked.", "levels_above_valence_band": {"(+2/0)": {"VASP_eV": 3.52, "dft_eV": 3.53, "difference_as_percent_of_the_gap": 0.1}, "(0/−2)": {"VASP_eV": 4.82, "dft_eV": 4.8, "difference_as_percent_of_the_gap": -0.3}}, "formation_energy_from_the_elements_in_mid_gap": {"VASP_eV": 4.59, "dft_eV": 4.66, "difference_as_percent": 1.4}, "search_by_charge": {"+2": "It found no state more than 0.05 eV lower.", "0": "It found no state more than 0.05 eV lower.", "−2": "It found no state more than 0.05 eV lower."}}, "g0w0": {"method": "Our DFT code ran G₀W₀ from r²SCAN, without spin–orbit coupling, on the host's own cell, with a k-mesh of 3×3×3, and on the defect's closed shells, with the supercell's 64 sites and one k-point. A closed shell's quasiparticle gives the level with the atoms held, and our own code corrects that for the cell's size, taking its charge as a point. VASP's energy of the relaxation that follows is added where an electron leaves, and subtracted where one arrives. A level that takes several electrons at once is the mean of its steps. These levels weren't converged in the cell's size or checked against measurements, and a d or f level can depend strongly on the functional from which G₀W₀ starts.", "host's_gap_eV": 5.98, "levels": {"(+2/0)": {"r²SCAN's_level_as_percent_of_HSE06's_gap": 66, "G₀W₀'s_level_above_its_valence_band_eV": 3.76, "as_percent_of_its_gap": 63, "steps": [{"from_charge": 2, "to_charge": 1, "G₀W₀'s_level_with_the_atoms_held_eV": 5.32, "r²SCAN's_relaxation_energy_eV": 1.08, "change_in_a_larger_supercell_eV": -0.02}, {"from_charge": 0, "to_charge": 1, "G₀W₀'s_level_with_the_atoms_held_eV": 1.93, "r²SCAN's_relaxation_energy_eV": 1.22, "change_in_a_larger_supercell_eV": 0.15}]}}}}, "HSE06": {"method": {"name": "HSE06 supercell at one k-point, with the atoms relaxed from where r²SCAN left them after a search in PBEsol, and corrected for its size, with r²SCAN's changes of energy in a larger supercell of 128 atoms", "program": "Our DFT code, after the semilocal runs in VASP 6.6.1, with our own scripts for the search, the relaxations and the size correction", "known_error": "As it's run here, against 18 measured levels of s and p elements on a site (13 in Si or Ge), this method was 0.08 eV off on average, or 9% of the gap (36% at worst), and mostly too high, where guessing mid-gap is 32% off. That passed our mark. The tests of the method as it's run here weren't blind: the calculation, and our rules for which values count, were refined after results on those cases had been seen, though nothing was fitted to them."}, "values": {"host_band_gap_eV": 5.35, "stable_charges": [2, 0, -2], "further_charges_may_be_stable": true, "transition_levels": [{"charges": "+2/0", "above_valence_band_eV": 3.53, "below_conduction_band_eV": 1.82}, {"charges": "0/-2", "above_valence_band_eV": 4.77, "below_conduction_band_eV": 0.58}]}}, "DD-RSH-CAM": {"method": {"name": "DD-RSH-CAM supercell at one k-point, with the atoms relaxed from where r²SCAN left them after a search in PBEsol, and corrected for its size, with r²SCAN's changes of energy in a larger supercell of 128 atoms", "program": "Our DFT code, after the semilocal runs in VASP 6.6.1, with our own scripts for the search, the relaxations and the size correction", "known_error": "As it's run here, against 16 measured levels of s and p elements on a site (13 in Si or Ge), this method was 0.10 eV off on average, or 10% of the gap (42% at worst), and mostly too high, where guessing mid-gap is 31% off. That passed our mark. It gave no value for 2 more. The tests of the method as it's run here weren't blind: the calculation, and our rules for which values count, were refined after results on those cases had been seen, though nothing was fitted to them."}, "values": {"host_band_gap_eV": 6.0, "stable_charges": [2, 0, -2], "transition_levels": [{"charges": "+2/0", "above_valence_band_eV": 4.15, "below_conduction_band_eV": 1.85}, {"charges": "0/-2", "above_valence_band_eV": 5.33, "below_conduction_band_eV": 0.67}]}}}, "agreement": "The functionals r²SCAN, HSE06 and DD-RSH-CAM agree that this defect can turn positive (a donor level) or negative (an acceptor level), and that it is stable at a charge of +2, 0 and −2. A level counts here however deep it is, and needn't dope the crystal. Further charges may be stable in r²SCAN and HSE06. Of the levels that can be compared, (+2/0) differs most: r²SCAN, HSE06 and DD-RSH-CAM put it 66%, 66% and 69% of the way up their gaps, and differ by 3% of the gap. These results aren't independent: the hybrids start from r²SCAN's structures and spins, or from each other's, and try no other charge, and r²SCAN takes HSE06's band edges.", "formation_energy_from_the_elements_in_mid_gap": {"about": "The guest comes from its element at 0 K, and any atom that it replaces returns to its own, so no compound limits their chemical potentials. The Fermi level is in the middle of HSE06's gap, and each method has its own lowest charge there. The elements have r²SCAN's structures and magnetic orders in each method, but for weak moments and moves worth under 0.05 eV, and any change that r²SCAN found in a larger supercell is added in each. Unless it's noted otherwise, the r²SCAN and rev-vdW-DF2 values are VASP's, shifted by our DFT code's difference from it on single points in r²SCAN. The HSE06 value comes from the same code and supercells as its levels, with no dispersion forces. The rev-vdW-DF2 value comes from single points in VASP on r²SCAN's structures and spins, at each charge within 0.5 eV of the lowest in r²SCAN. HSE06's and rev-vdW-DF2's formation energies haven't been checked against measurements. HSE06's value rests on elemental Sc, and a hybrid is poorly suited to a metal with partly filled d bands.", "r²SCAN": {"program": "VASP, shifted towards our DFT code", "charge": 2, "energy_eV": 4.66}, "HSE06": {"program": "our DFT code", "charge": 2, "energy_eV": 4.63, "by_charge_with_fermi_level_at_valence_band_top_eV": {"+2": -0.72, "0": 6.33, "−2": 15.87}}, "rev-vdW-DF2": {"program": "VASP, shifted towards our DFT code", "charge": 2, "energy_eV": 4.68}, "agreement": {"on_the_sign": "they agree", "spread_eV": 0.05, "spread_as_percent_of_the_mean_size": 1}}, "explaining_quantities": {"about": "These are for the first supercell, and the charges that came out stable, except those whose energy is only an estimate. Each functional relaxes from the last one's structure, and stops once it's predicted to gain under 8 meV more (16 in r²SCAN, after its first step), so distances may be a few hundredths of an Å off its own minimum, or still the last one's. One k-point can split bonds that should be equal, by as much as 6% for a soft centre in a narrow gap, and so a splitting of that size doesn't show a real distortion. A guest's move off its site may be false too. Orbitals are Kohn–Sham ones at the supercell's one k-point, which misses the band edges, and count from that functional's own valence-band top with no correction for the cell's charge, so they aren't transition levels. The nearest atoms needn't all be bonded.", "host_band_edges_on_r²SCAN's_structure_with_the_mean_potentials_aligned": {"r²SCAN": {"valence_band_top_eV": 0.0, "conduction_band_bottom_eV": 4.67}, "HSE06": {"valence_band_top_eV": -0.62, "conduction_band_bottom_eV": 4.72}}, "host_static_permittivity_in_r²SCAN_principal_values": [8.4, 8.5, 10.1], "r²SCAN": {"moments_and_shares": "within VASP's atomic spheres", "nearest_atoms_of_the_replaced_atom_Å": {"N": [2.03, 2.03, 2.04, 2.07]}, "by_charge": {"+2": {"nearest_atoms_Å": {"N": [1.81, 1.81, 1.82, 1.83]}, "guest_off_its_site_Å": 0.05, "largest_move_of_a_host_atom_Å": 0.24, "the_cell's_moment_μB": 0, "highest_filled_orbital": {"eV": -0.07, "percent_on_the_guest": 0}, "lowest_empty_orbital": {"eV": 4.56, "percent_on_the_guest": 24}}, "0": {"nearest_atoms_Å": {"N": [1.91, 1.91, 1.92, 2.72]}, "guest_off_its_site_Å": 0.03, "largest_move_of_a_host_atom_Å": 0.67, "the_cell's_moment_μB": 0, "highest_filled_orbital": {"eV": 1.88, "percent_on_the_guest": 26}, "lowest_empty_orbital": {"eV": 4.99, "percent_on_the_guest": 14}}, "-2": {"nearest_atoms_Å": {"N": [1.98, 1.99, 2.52], "Al": [2.58]}, "guest_off_its_site_Å": 0.57, "largest_move_of_a_host_atom_Å": 0.66, "the_cell's_moment_μB": 0, "highest_filled_orbital": {"eV": 3.09, "percent_on_the_guest": 44}, "lowest_empty_orbital": {"eV": 5.04, "percent_on_the_guest": 20}}}}, "HSE06": {"moments_and_shares": "Hirshfeld's and Voronoi's, in our DFT code", "nearest_atoms_of_the_replaced_atom_Å": {"N": [2.02, 2.02, 2.03, 2.07]}, "by_charge": {"+2": {"no_atom_moved_in_this_functional": true, "nearest_atoms_Å": {"N": [1.81, 1.81, 1.81, 1.82]}, "guest_off_its_site_Å": 0.05, "largest_move_of_a_host_atom_Å": 0.24, "the_cell's_moment_μB": 0, "highest_filled_orbital": {"eV": -0.1, "percent_on_the_guest": 0}, "lowest_empty_orbital": {"eV": 5.55, "percent_on_the_guest": 15}}, "0": {"nearest_atoms_Å": {"N": [1.9, 1.9, 1.9, 2.74]}, "guest_off_its_site_Å": 0.04, "largest_move_of_a_host_atom_Å": 0.71, "the_cell's_moment_μB": 0, "highest_filled_orbital": {"eV": 1.92, "percent_on_the_guest": 24}, "lowest_empty_orbital": {"eV": 5.81, "percent_on_the_guest": 16}}, "-2": {"nearest_atoms_Å": {"N": [1.96, 1.97, 2.54], "Al": [2.6]}, "guest_off_its_site_Å": 0.55, "largest_move_of_a_host_atom_Å": 0.69, "the_cell's_moment_μB": 0, "highest_filled_orbital": {"eV": 3.26, "percent_on_the_guest": 38}, "lowest_empty_orbital": {"eV": 5.81, "percent_on_the_guest": 18}}}}, "DD-RSH-CAM": {"moments_and_shares": "Hirshfeld's and Voronoi's, in our DFT code", "nearest_atoms_of_the_replaced_atom_Å": {"N": [2.02, 2.02, 2.03, 2.07]}, "by_charge": {"+2": {"nearest_atoms_Å": {"N": [1.8, 1.8, 1.8, 1.82]}, "guest_off_its_site_Å": 0.05, "largest_move_of_a_host_atom_Å": 0.24, "the_cell's_moment_μB": 0, "highest_filled_orbital": {"eV": -0.12, "percent_on_the_guest": 0}, "lowest_empty_orbital": {"eV": 6.55, "percent_on_the_guest": 11}}, "0": {"nearest_atoms_Å": {"N": [1.88, 1.88, 1.89, 2.77]}, "guest_off_its_site_Å": 0.01, "largest_move_of_a_host_atom_Å": 0.72, "the_cell's_moment_μB": 0, "highest_filled_orbital": {"eV": 2.03, "percent_on_the_guest": 26}, "lowest_empty_orbital": {"eV": 6.7, "percent_on_the_guest": 14}}, "-2": {"nearest_atoms_Å": {"N": [1.95, 1.96, 2.57], "Al": [2.6]}, "guest_off_its_site_Å": 0.55, "largest_move_of_a_host_atom_Å": 0.69, "the_cell's_moment_μB": 0, "highest_filled_orbital": {"eV": 3.42, "percent_on_the_guest": 39}, "lowest_empty_orbital": {"eV": 6.67, "percent_on_the_guest": 15}}}}}, "structure": {"host": {"relaxed_in": "r²SCAN", "relaxed_by": "our DFT code", "cell": {"a": 10.037, "b": 6.322, "c": 7.426, "beta": 132.42}, "sites": [["Sc", "2a", 0, 0, 0], ["Al", "2a", 0.0914, 0, 0.6677], ["Al", "2a", 0.5068, 0, 0.0055], ["Al", "2a", 0.5827, 0, 0.6645], ["Al", "4b", 0.2545, 0.253, 0.5017], ["Al", "4b", 0.3413, 0.2476, 0.1728], ["N", "2a", 0.2063, 0, 1.0004], ["N", "2a", 0.2828, 0, 0.6684], ["N", "2a", 0.7005, 0, 0.0034], ["N", "2a", 0.7621, 0, 0.6476], ["N", "4b", 0.0329, 0.2643, 0.1804], ["N", "4b", 0.4455, 0.2523, 0.5034]], "starting_structure": "an ordered model of a disordered alloy, made by putting other elements into a structure from the Materials Project or the Crystallography Open Database and relaxing it with the learned potential PET-OMat"}, "defect_in_r²SCAN": {"supercell_vectors_Å": [[-5.012, 6.322, 5.48], [5.012, 6.322, -5.48], [-5.026, 6.322, -5.484]], "the_16_nearest_atoms_from_the_guest_by_charge_Å": {"+2": [["N", -0.57, -1.49, 0.87], ["N", -0.57, 1.49, 0.87], ["N", -0.6, 0.0, -1.72], ["N", 1.83, 0.0, 0.0], ["Al", 2.49, -1.6, 0.96], ["Al", 2.49, 1.61, 0.96], ["N", -3.12, 0.0, 0.01], ["Al", -2.55, -1.56, 0.92], ["Al", -2.55, 1.56, 0.91], ["Al", 2.52, 0.0, -1.87], ["Al", 0.01, -1.6, -2.71], ["Al", 0.01, 1.6, -2.71], ["Al", 0.02, -3.16, -0.02], ["Al", 0.02, 3.16, -0.02], ["Al", -2.6, 0.0, -1.81], ["Al", 0.01, 1.56, 2.76]], "0": [["N", -0.69, 1.52, 0.93], ["N", -0.69, -1.52, 0.93], ["N", -0.74, 0.0, -1.77], ["N", 2.72, 0.0, 0.0], ["Al", -0.01, -1.56, -2.68], ["Al", -0.01, 1.56, -2.68], ["Al", 0.01, -3.1, 0.03], ["Al", 0.01, 3.1, 0.03], ["Al", 0.0, 1.56, 2.73], ["Al", 0.0, -1.56, 2.73], ["Al", -2.62, -1.54, 0.93], ["Al", -2.62, 1.54, 0.93], ["Al", -2.66, 0.0, -1.78], ["Al", 2.63, -1.58, 0.96], ["Al", 2.64, 1.57, 0.96], ["Al", 2.64, 0.0, -1.84]], "-2": [["N", -0.99, 1.18, 1.25], ["N", -0.99, -0.45, -1.66], ["N", 2.47, -0.45, 0.19], ["Al", -0.19, 2.56, 0.2], ["Al", -0.2, 1.12, -2.38], ["N", -0.98, -2.25, 1.3], ["Al", 2.39, 1.14, 1.15], ["Al", 2.42, -0.43, -1.65], ["Al", -0.25, -2.0, -2.43], ["Al", -0.25, 1.1, 2.96], ["Al", -2.84, 1.08, 1.17], ["N", 1.72, 1.12, -2.54], ["N", -0.82, 2.75, -1.6], ["N", 1.8, 2.74, 0.26], ["Al", -2.87, -0.46, -1.55], ["Al", 2.34, -2.01, 1.17]]}}}, "notes": {"on all the methods": ["Charges from +2 to −4 were calculated, in a supercell of 64 atoms whose images lie 9.8 Å apart. There, at one mean-value k-point, away from Γ, VASP relaxed 98 defect structures with PBEsol, and then, with r²SCAN, the best at each charge that the defect held. A relaxation stops, often at its first step in the second functional, once it is predicted to gain under 4 meV more in the first or 8 meV in the second (16 after its first step), and that gain is counted. One that runs out of steps may have up to 50 meV left. The size correction (after Kumagai and Oba) uses a static permittivity of 8.4 to 10.1 by axis. Of the structures in PBEsol, 48 began from random distortions, at charges of +2, +1, 0, −1, −2 and −3. Where PBEsol left other forms near the best there, the lowest few were relaxed in r²SCAN too. Last, 16 in PBEsol began from the best structure of a nearby charge. That stage found no clearly lower state that is counted.", "Only the nearest neighbours are listed, so longer bonds may be left out.", "Every value leaves out spin–orbit coupling, which in r²SCAN hardly changes the host's gap.", "The host was relaxed with its symmetry kept. On a coarser k-mesh that both codes took, VASP's gap with the supercell's PAW files differs from our DFT code's in HSE06 by −0.011 eV (−0.2%), and in DD-RSH-CAM by −0.051 eV (−0.8%). The conduction-band bottom is set by our DFT code's gap, so depths below it from VASP's cells would change by as much against VASP's own.", "DD-RSH-CAM's share of exact exchange comes from the electronic permittivity in r²SCAN, and wasn't made self-consistent. Fitted to the screening in the random-phase approximation on r²SCAN's bands, its inverse range is 1.42 Å⁻¹.", "The search can still miss a lower structure. In 91 settled defects of a random sample, twelve further random starting structures at each charge that they held lowered the least energy at some Fermi level by over 0.1 eV in 11, in r²SCAN's first supercell. The median of those falls was 0.4 eV (17% of the gap), and the largest 1.9 eV. Counting unstable charges too, 27 of 424 states fell by over 0.1 eV. This record's values include no such further random structures.", "To scale any error here, 0.1 eV is 1.9% of this crystal's gap in HSE06. The tests and other runs of ours that the methods' notes cite mostly used earlier builds of the programs."], "on r²SCAN": ["Aligned by the mean electrostatic potential, HSE06's valence-band top lies 0.62 eV below r²SCAN's, and its conduction-band bottom 0.05 eV above r²SCAN's, whose gap is 4.67 eV with the supercell's settings. Unless it is said below, a deep level stays put while those edges move, so its depth changes by that edge's shift.", "With r²SCAN, VASP also relaxed the states that are stable or nearly so in a larger supercell, of 128 atoms whose images lie 11.9 Å apart, and corrected them likewise. That changed their energies by −0.01 eV at +2, −0.03 eV at +1, +0.12 eV at 0, +0.08 eV at −1 and +0.13 eV at −2. The results include those changes, while the structures and the relaxation that follows a capture are the first cell's. Any other charge takes the change of the nearest one that was repeated. Counting from the valence-band top, the first cell alone gave (+2/0) at 3.46 eV; (0/−2) at 4.81 eV.", "The level (+2/0) takes more than one electron at once (negative U), and there the charge +1 lies 0.28 eV higher. The level (0/−2) takes more than one electron at once, but there the charge −1 lies 0.01 eV higher, so near that a negative U isn't shown.", "At a charge of +2, it has 4 N at 1.82 Å, where Sc had 4 N at 2.02 to 2.07 Å. At a charge of 0, it has 3 N at 1.91 Å, where Sc had 4 N at 2.02 to 2.07 Å (of which 1 N is now 2.72 Å away). At a charge of −2, it has 2 N at 1.98 Å, where Sc had 4 N at 2.02 to 2.07 Å (of which 2 N are now 2.52 to 2.78 Å away), and lies 0.6 Å off the site.", "At a charge of −4 it or the atoms near it can rearrange, but the best such structure that was found misses being stable by 0.61 eV where it comes nearest: it has 2 N at 2.07 to 2.33 Å and 1 Al at 2.39 Å, where Sc had 4 N at 2.02 to 2.07 Å (of which 2 N are now 2.80 Å away), and lies 0.8 Å off the site, and one N atom has moved 0.7 Å away from the defect's site.", "These energies put the crystal 84 meV per atom above its competing phases of other formulas, so it is taken as level with them, which narrows the chemical potentials' range or fixes them.", "At a charge of 0 the defect can capture a hole from the valence-band top, which frees 3.24 eV. The atoms then move, by 3.8 amu^½ Å in mass-weighted distance, and give 1.22 eV to phonons, so the emission peaks at 2.02 eV. Of that relaxation, 0.24 eV is the correction for the cell's size, mostly for the ions' polarisation beyond it. The motion and its forces are only those within the cell. By the forces that set off that motion, the phonons' mean energy is 57 meV, and so the Huang–Rhys factor is 21. That makes the band 0.62 eV wide at half its height in the cold, and 0.69 eV at 300 K. The two states' parabolas cross 0.84 eV up, which is the classical barrier to capture without light. Any error in HSE06's gap passes into these energies. This capture is at the level (+1/0), 3.24 eV above the valence-band top and 2.10 eV below the conduction-band bottom. That isn't among the levels above, since the state at a charge of +1 misses being stable by 0.28 eV where it comes nearest. In that state, with one unpaired electron and 89% of the atoms' spin on four N and one As, it has 4 N at 1.95 to 2.01 Å, where Sc had 4 N at 2.02 to 2.07 Å. Stiff modes rule the phonons' mean energy, so the Huang–Rhys factor is a lower bound. The hole is taken from its band's edge, though by this method it first traps itself in this crystal, by 0.40 eV, which would lower the zero-phonon line by as much. In our tests of an earlier version of this method in GaN, emission peaks were 0.15 to 0.9 eV too low, or 4 to 26% of its gap.", "N₂ is taken as no richer than at 1000 K and 1 bar, and all else is at 0 K. With the Fermi level less than 2.01 eV above the valence-band top its energy is below zero, so it would form until it had pushed the Fermi level back. No growth is in equilibrium with so unstable a crystal. ", "The size correction reaches 3.1 eV in the first supercell, so the energy at a charge of −3 and −4 is less sure. HSE06 often makes so wide a gap too narrow, by a few tenths of an eV or, in the widest, by over 2 eV, so levels may lie further from one edge or both than is given, and one just inside the true gap may be missed. The edges' error also passes into the formation energies of charged states, and of those with a shallow or localised carrier.", "The chemical potentials rest on energies at 0 K in r²SCAN, by our DFT code, of the elements, the host and any competing phases, each relaxed within its symmetry and searched for lower magnetic states in small cells. Those phases were picked from lists of known and predicted crystals by earlier calculations and learned potentials' estimates, so one may have been missed. Unmeasured cells that seem to be only the host with a little of the guest weren't counted."], "on HSE06": ["Our DFT code then relaxed the perfect cell and seven of the defect's structures in HSE06, on the same lattice. The perfect cell's atoms moved by up to 0.01 Å, which gained 0.01 eV, and the defect's structures were given the same moves beforehand. The valence-band top and the gap of 5.35 eV are HSE06's by our DFT code for the crystal's own cell, whose atoms were relaxed likewise, but on a k-mesh and with its symmetry kept. That hardly changed the gap.", "At each structure's end our DFT code searched for a lower electronic state, with the net spin free. The atoms were held in that search, so it can miss a state that is lower only once they have moved. For the states that count it found none more than 0.03 eV lower.", "With r²SCAN, VASP also relaxed the states that are stable or nearly so in a larger supercell, of 128 atoms whose images lie 11.9 Å apart, and corrected them likewise. That changed their energies by −0.01 eV at +2, −0.03 eV at +1, +0.12 eV at 0, +0.08 eV at −1 and +0.13 eV at −2. HSE06 wasn't run in that cell, and its energies at those charges are given the same changes. Any other charge takes the change of the nearest one that was repeated.", "As the Fermi level rises through the gap, the defect's charge goes from +2 to 0, then −2. (+2/0) lies 3.53 eV above the valence-band top and 1.82 eV below the conduction-band bottom. It takes more than one electron at once (negative U), and there the charge +1 lies 0.45 eV higher. (0/−2) lies 4.77 eV above the valence-band top and 0.58 eV below the conduction-band bottom. It takes more than one electron at once, but there the charge −1 lies 0.10 eV higher, so near that a negative U isn't shown.", "Counting from the valence-band top, the study from r²SCAN's energies, in the same gap, has (+2/0) at 3.52 eV; (0/−2) at 4.82 eV.", "At a charge of +2, it has 4 N at 1.81 Å, where Sc had 4 N at 2.02 to 2.06 Å. At a charge of 0, it has 3 N at 1.90 Å, where Sc had 4 N at 2.02 to 2.06 Å (of which 1 N is now 2.74 Å away), and one N atom has moved 0.7 Å away from the defect's site. At a charge of −2, it has 2 N at 1.97 Å, where Sc had 4 N at 2.02 to 2.06 Å (of which 2 N are now 2.54 to 2.76 Å away), and lies 0.5 Å off the site.", "At a charge of −4 it can rearrange, but the best such structure that was found misses being stable by 0.44 eV where it comes nearest: it has 2 N at 2.06 to 2.35 Å and 1 Al at 2.39 Å, where Sc had 4 N at 2.02 to 2.06 Å (of which 2 N are now 2.81 Å away), and lies 0.8 Å off the site, and one N atom has moved 0.7 Å away from the defect's site.", "The defect's own relaxation in HSE06 gained 0.00 eV at +2, 0.02 eV at +1, 0.02 eV at 0, 0.01 eV at −1, 0.02 eV at −2, 0.02 eV at −3 and 0.01 eV at −4.", "The following capture's numbers are only for information, and aren't settled, since one of its two states isn't counted as stable. At a charge of 0 the defect can capture a hole from the valence-band top, which frees 3.07 eV. The atoms then move, by 3.9 amu^½ Å in mass-weighted distance, and give 1.28 eV to phonons, so the emission peaks at 1.80 eV. Of that relaxation, 0.24 eV is the correction for the cell's size, mostly for the ions' polarisation beyond it. The motion and its forces are only those within the cell. By the forces that set off that motion, the phonons' mean energy is 59 meV, and so the Huang–Rhys factor is 21. That makes the band 0.65 eV wide at half its height in the cold, and 0.72 eV at 300 K. The two states' parabolas cross 0.63 eV up, which is the classical barrier to capture without light. Any error in HSE06's gap passes into these energies. This capture is at the level (+1/0), 3.07 eV above the valence-band top and 2.27 eV below the conduction-band bottom. That isn't among the levels above, since the state at a charge of +1 misses being stable by 0.45 eV where it comes nearest. In that state, with one unpaired electron and 78% of the atoms' spin on four N and one As, it has 4 N at 1.93 to 1.99 Å, where Sc had 4 N at 2.02 to 2.06 Å.", "HSE06 often makes so wide a gap too narrow, by a few tenths of an eV or, in the widest, by over 2 eV, so levels may lie further from one edge or both than is given, and one just inside the true gap may be missed."], "on DD-RSH-CAM": ["Our DFT code then relaxed the perfect cell and seven of the defect's structures in DD-RSH-CAM, on the same lattice. The perfect cell's atoms moved by up to 0.01 Å, which gained 0.01 eV, and the defect's structures were given the same moves beforehand. The valence-band top and the gap of 6.00 eV are DD-RSH-CAM's by our DFT code for the crystal's own cell, whose atoms were relaxed likewise, but on a k-mesh and with its symmetry kept. That hardly changed the gap. DD-RSH-CAM's share of exact exchange falls from 100% at short range to 22% at long range, which is the inverse of the crystal's electronic permittivity, and is half way between at 0.3 Å.", "At each structure's end our DFT code searched for a lower electronic state, with the net spin free. The atoms were held in that search, so it can miss a state that is lower only once they have moved. For the states that count it found none more than 0.03 eV lower.", "With r²SCAN, VASP also relaxed the states that are stable or nearly so in a larger supercell, of 128 atoms whose images lie 11.9 Å apart, and corrected them likewise. That changed their energies by −0.01 eV at +2, −0.03 eV at +1, +0.12 eV at 0, +0.08 eV at −1 and +0.13 eV at −2. DD-RSH-CAM wasn't run in that cell, and its energies at those charges are given the same changes. Any other charge takes the change of the nearest one that was repeated.", "As the Fermi level rises through the gap, the defect's charge goes from +2 to 0, then −2. (+2/0) lies 4.15 eV above the valence-band top and 1.85 eV below the conduction-band bottom. It takes more than one electron at once (negative U), and there the charge +1 lies 0.48 eV higher. (0/−2) lies 5.33 eV above the valence-band top and 0.67 eV below the conduction-band bottom. It takes more than one electron at once (negative U), and there the charge −1 lies 0.11 eV higher.", "Counting from the valence-band top, the study from r²SCAN's energies, in HSE06's gap of 5.3 eV, has (+2/0) at 3.52 eV; (0/−2) at 4.82 eV. That puts (+2/0) 1.82 eV and (0/−2) 0.53 eV below HSE06's conduction-band bottom.", "At a charge of +2, it has 4 N at 1.81 Å, where Sc had 4 N at 2.02 to 2.06 Å. At a charge of 0, it has 3 N at 1.89 Å, where Sc had 4 N at 2.02 to 2.06 Å (of which 1 N is now 2.77 Å away), and one N atom has moved 0.7 Å away from the defect's site. At a charge of −2, it has 2 N at 1.96 Å, where Sc had 4 N at 2.02 to 2.06 Å (of which 2 N are now 2.57 to 2.78 Å away), and lies 0.5 Å off the site.", "At a charge of −4 it can rearrange, but the best such structure that was found misses being stable by 0.23 eV where it comes nearest: it has 2 N at 2.05 to 2.35 Å and 1 Al at 2.39 Å, where Sc had 4 N at 2.02 to 2.06 Å (of which 2 N are now 2.82 Å away), and lies 0.8 Å off the site, and one N atom has moved 0.7 Å away from the defect's site.", "The defect's own relaxation in DD-RSH-CAM gained 0.01 eV at +2, 0.08 eV at +1, 0.03 eV at 0, 0.02 eV at −1, 0.03 eV at −2, 0.02 eV at −3 and 0.01 eV at −4.", "The following capture's numbers are only for information, and aren't settled, since one of its two states isn't counted as stable. At a charge of 0 the defect can capture a hole from the valence-band top, which frees 3.68 eV. The atoms then move, by 4.1 amu^½ Å in mass-weighted distance, and give 1.34 eV to phonons, so the emission peaks at 2.33 eV. Of that relaxation, 0.27 eV is the correction for the cell's size, mostly for the ions' polarisation beyond it. The motion and its forces are only those within the cell. By the forces that set off that motion, the phonons' mean energy is 60 meV, and so the Huang–Rhys factor is 22. That makes the band 0.67 eV wide at half its height in the cold, and 0.74 eV at 300 K. The two states' parabolas cross 1.0 eV up, which is the classical barrier to capture without light. Any error in DD-RSH-CAM's gap passes into these energies. This capture is at the level (+1/0), 3.68 eV above the valence-band top and 2.33 eV below the conduction-band bottom. That isn't among the levels above, since the state at a charge of +1 misses being stable by 0.48 eV where it comes nearest. In that state, with one unpaired electron and 67% of the atoms' spin on two N and one As, it has 4 N at 1.88 to 2.10 Å, where Sc had 4 N at 2.02 to 2.06 Å."]}, "run_times": ["HSE06 single point, with a search for lower states, in our DFT code, 2 runs (64 atoms): 113 to 143 s each on 8 vCPUs (AMD EPYC).", "HSE06 relaxation, with a search for lower states, in our DFT code, 8 runs (64 atoms): 65 to 1,496 s each on 8 vCPUs (AMD EPYC, Intel Xeon).", "HSE06 band edges of the host in our DFT code (16 atoms): 15 s on 16 vCPUs (AMD EPYC).", "HSE06 relaxation of the host's own cell in our DFT code (16 atoms): 73 s on 8 vCPUs (Intel Xeon).", "HSE06 band edges of the host in our DFT code (16 atoms): 43 s on 8 vCPUs (AMD EPYC).", "DD-RSH-CAM single point, with a search for lower states, in our DFT code, 2 runs (64 atoms): 198 to 308 s each on 8 vCPUs (AMD EPYC, Intel Xeon).", "DD-RSH-CAM relaxation, with a search for lower states, in our DFT code, 8 runs (64 atoms): 95 to 736 s each on 8 vCPUs (AMD EPYC, Intel Xeon).", "DD-RSH-CAM band edges of the host in our DFT code (16 atoms): 23 s on 16 vCPUs (AMD EPYC).", "DD-RSH-CAM relaxation of the host's own cell in our DFT code (16 atoms): 127 s on 8 vCPUs (Intel Xeon).", "DD-RSH-CAM band edges of the host in our DFT code (16 atoms): 192 s on 8 vCPUs (Intel Xeon).", "HSE06 single point of a reference in our DFT code, 2 runs (2 atoms): 32 to 65 s each on 8 vCPUs (AMD EPYC).", "r²SCAN single point, with a search for lower states, in our DFT code, 4 runs (64 atoms): 20 to 50 s each on 8 vCPUs (AMD EPYC, Intel Xeon).", "r²SCAN single point of a reference in our DFT code, 2 runs (2 atoms): 7 to 8 s each on 8 vCPUs (AMD EPYC).", "G₀W₀ of the host in our DFT code (16 atoms): 19 s on 16 vCPUs (AMD EPYC).", "G₀W₀ of a doped supercell in our DFT code, 2 runs (64 atoms): 71 to 72 s each on 16 vCPUs (Intel Xeon)."]}